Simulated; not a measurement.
{"formula": "Sr2VWO6", "space_group": "C2/m", "property": "band gap and magnetic moments under pressure", "method": {"name": "r²SCAN+U (U = 1 eV on V and 3 eV on W), from cells of slightly less and more volume with the shape and atoms relaxed, at 0 K", "program": "dft", "known_error": "In our tests of r²SCAN on nine mostly stiff crystals without moments, the gap's dE/d ln V was on average 1.0 eV from the measured one and its dE/dP 7 meV per GPa, though a soft crystal's error per GPa can be many times that, and those tests say nothing of a magnet's slopes."}, "notes": ["The slopes leave out spin–orbit coupling, which can change them.", "The remaining notes are on the crystal's structure and ground state.", "The crystal's structure is within 0.1 Å of space group I4/m.", "The gap in r²SCAN+U may be too narrow, but a U on Mo or W can also open a gap in a crystal that is really a metal.", "The magnetic orders were compared without spin–orbit coupling, which is strong on W, and can change which is lowest.", "r²SCAN+U can choose the wrong magnetic order, or give one to a crystal that really has none.", "With a U, an order of the d orbitals can distort a crystal far more than it really does."], "caution": "Some of these results are doubtful; see the notes after them.", "structure": {"cell": {"a": 7.858, "b": 7.977, "c": 5.552, "beta": 134.95}, "sites": [["Sr", "4g", 0, 0.2488, 0], ["V", "2c", 0, 0, 0.5], ["W", "2d", 0, 0.5, 0.5], ["O", "4h", 0, 0.2497, 0.5], ["O", "4i", 0.2186, 0, 0.998], ["O", "4i", 0.2885, 0, 0.5591]], "relaxed_in": "r²SCAN+U (U = 1 eV on V and 3 eV on W)", "starting_structure": "a calculated one from the Alexandria database"}, "values": {"gap_slope_with_pressure_meV_per_GPa": 2.5, "gap_slope_with_log_volume_eV": -0.43, "least_direct_gap_slope_with_log_volume_eV": -0.76, "log_moment_slope_with_log_volume": 0.34, "hydrostatic_bulk_modulus_GPa": 173}, "ground_state": {"method": "r²SCAN+U", "program": "dft", "energy_above_hull_meV_per_atom": 0, "band_gap_eV": 0.9, "band_gap_with_spin_orbit_eV": 0.91, "magnetic_order": "antiferromagnetic"}, "notes_on_the_results": {"notes": ["With 2% less and more volume (steps of 0.02 in ln V), and the shape and atoms relaxed, in the same magnetic order, the pressure changes by +3.61 and −3.29 GPa, which is a bulk modulus of 173 GPa. Each 1% of volume changes a by 0.37%, b by 0.29% and c by 0.35%, and the angles too.", "The r²SCAN+U gap changes by +6 meV when squeezed and by −12 meV when stretched, so dE/d ln V is −0.43 eV and dE/dP is 2.5 meV per GPa. The two sides differ, so that slope is rough.", "The least direct gap changes by +12 meV when squeezed and by −18 meV when stretched, so its dE/d ln V is −0.76 eV and its dE/dP is 4.4 meV per GPa.", "The integral of the spin density's size, which is 0.30 μB per atom, changes by −0.67% when squeezed and by +0.68% when stretched, so d ln m/d ln V is 0.34.", "A slope of under 1 eV in the volume is within the method's error, so even its sign is unsure.", "The remaining notes are on the crystal's structure and ground state.", "The crystal's relaxation began in space group P2_1/c with 20 atoms in the primitive cell, and ended within 0.03 Å of the higher symmetry of space group C2/m.", "The lowest calculated mixture of competing phases rests on the fitted energy of W, with which that metal's compounds are usually off by 0.1 eV for each of its atoms, and seldom by over 0.3. Alloys and other metal-rich compounds of W are left out in r²SCAN+U, and one of them might lower the mixture."]}, "run_times": {"this_property": ["r²SCAN+U relaxation in a fixed cell, 11 runs (40 atoms, 90 k-points, spin-polarised): from 73 s (1 step) to 4.5 min (7 steps) on 16 vCPUs (AMD EPYC), summing to 35 min.", "r²SCAN+U single point, 2 runs (20 atoms, 150 k-points, spin-polarised): 19 to 25 s each on 16 vCPUs (AMD EPYC).", "r²SCAN+U single point with band energies, 3 runs (20 atoms, 150 k-points, bands at 64 k-points, spin-polarised): 29 to 34 s each on 16 vCPUs (AMD EPYC), summing to 95 s.", "Together these used 10 vCPU-hours."]}}